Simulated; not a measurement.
{"formula": "Lu4PdGa12", "space_group": "Im-3m", "property": "phonon-limited electrical resistivity", "method": {"name": "Harmonic phonons and their coupling to the electrons by linear response in r²SCAN, without spin–orbit coupling, and then the Boltzmann equation, whose result our own script scales to the converged plasma energy", "program": "dft", "known_error": "In our tests it gave 0.35 to 1.6 times the measured resistivities of 37 compounds, and typically 0.85 times."}, "notes": ["The mesh of phonons stands for a supercell 15 Å wide. The electrons' smearing of 0.4 eV, with which the phonons were calculated, can hide a weak charge-density wave. For the sums over the Fermi surface, the phonons and their coupling were interpolated onto a much denser mesh.", "The wire is a square one along an edge of the cubic cell, whose walls scatter every electron diffusely. Wires in other directions may differ: in our two tests on cubic metals, they gave up to 7% more in NiAl, and about twice as much in ReO₃.", "In our tests on 20 superconductors, λ in r²SCAN was typically 1.5 times the value inferred from experiment."], "caution": "Some of these results are doubtful; see the notes after them.", "values": {"resistivity_300K_microohm_cm": 26, "resistivity_rise_300K_percent_per_K": 0.35, "resistivity_77K_microohm_cm": 4.6, "resistivity_of_8nm_wire_along_best_of_three_axes_300K_microohm_cm": 58, "current_weighted_mean_free_path_300K_nm": 12, "drude_lifetime_300K_fs": 15, "electronic_thermal_conductivity_by_wiedemann_franz_300K_W_per_m_K": 29, "plasma_energy_eV": 3.5, "root_mean_square_fermi_speed_1e6_m_per_s": 0.68, "states_of_both_spins_at_fermi_level_per_eV_per_atom": 0.18, "electron_phonon_coupling_lambda": 0.28, "transport_electron_phonon_coupling": 0.28, "phonon_energy_below_which_half_of_the_transport_coupling_lies_meV": 14, "phonon_energy_below_which_half_of_the_resistivity_at_77K_lies_meV": 11}, "structure": {"cell": {"a": 8.456}, "sites": [["Lu", "8c", 0.25, 0.25, 0.25], ["Pd", "2a", 0, 0, 0], ["Ga", "12d", 0.25, 0, 0.5], ["Ga", "12e", 0.2969, 0, 0]], "relaxed_in": "r²SCAN", "starting_structure": "a calculated one from the Materials Project"}, "ground_state": {"method": "r²SCAN", "program": "dft", "energy_above_hull_meV_per_atom": 0, "magnetic_order": "none"}, "notes_on_the_results": {"notes": ["In μΩ cm, the resistivity is 1207 times the transport coupling, λ_tr, over the square of the plasma energy in eV, times 0.97 for how fully 300 K excites the phonons, and times 0.98 for the rest: the current favours the states that scatter least, and the bands change within kT of the Fermi level. The rise with temperature and the value at 77 K are by Ziman's formula, which at 77 K lay 10 to 80% above the full Boltzmann equation in our tests.", "The mean free path isn't scaled to the converged plasma energy, and its convergence with the mesh for the Fermi surface wasn't checked. With an eighth of the points on the mesh for the Fermi surface, the resistivity comes out 2% lower, and the wire's differs by under 1%. The full mesh's density of states is within 3% of the converged one. The phonons' own mesh wasn't refined."]}, "run_times": {"this_property": ["r²SCAN single point, 2 runs (17 atoms): 16 s (32 k-points) and 30 s (7×7×7 k-mesh) on 4 vCPUs (Intel Xeon).", "r²SCAN relaxation (17 atoms, 5×5×5 k-mesh, 2 steps): 10 s on 16 vCPUs (Intel Xeon).", "r²SCAN DFPT electron–phonon coupling with its ground state, Boltzmann resistivity and Eliashberg equations (17 atoms, 4×4×4 k-mesh, 2×2×2 q-mesh, 12×12×12 fine k- and q-mesh): 2.1 h on 60 vCPUs (Intel Xeon).", "Together these used 127 vCPU-hours."]}}